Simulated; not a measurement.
{"formula": "Sr2RuO4", "space_group": "I4/mmm", "property": "core-level binding energy in X-ray photoemission", "of": {"line": "Ru 3d5/2"}, "method": {"name": "HSE06 without the valence electrons' spin–orbit coupling, with a core electron lifted to the Fermi level on one atom in a supercell of 56 atoms, and the valence electrons relaxed (ΔSCF)", "program": "dft", "known_error": "In our tests without moments, this calculation in HSE06 put 15 measured lines of elements past Ti too low by 0.4 to 2.8 eV, so only differences between one element's crystals should be set against measurements."}, "notes": ["Whether the hole leaves its atom in the same spin state wasn't checked.", "The energies are the calculation's own, with no measured line to set their scale. In the supercell, the DFT code's search for a lower state of the electrons was off. Satellites, vibrations and surfaces are left out.", "The remaining notes are on the crystal's structure and ground state.", "Without a U, r²SCAN can turn an insulating oxide or halide with moments into a metal.", "r²SCAN can give a metal moments that are too large, or that the real one lacks, and can choose the wrong order."], "caution": "Some of these results are doubtful; see the notes after them.", "structure": {"cell": {"a": 3.89, "c": 12.692}, "sites": [["Sr", "4e", 0, 0, 0.3538], ["Ru", "2a", 0, 0, 0], ["O", "4c", 0, 0.5, 0], ["O", "4e", 0, 0, 0.1618]], "relaxed_in": "r²SCAN", "starting_structure": "a measured one from the Crystallography Open Database"}, "values": {"binding_energy_from_the_fermi_level_eV": null, "counted_from": "the Fermi level"}, "ground_state": {"method": "r²SCAN", "program": "dft", "energy_above_hull_meV_per_atom": 0, "magnetic_order": "ferromagnetic", "kind_of_order_is_decided_in_this_method": false}, "notes_on_the_results": {"notes": ["A magnetic oxide or halide that has no gap here may be a false metal, whose orbitals can rearrange throughout the supercell once the hole lowers the symmetry, and so make the hole too cheap. A check of that in a cell of another size gave no result, so these numbers aren't counted as this crystal's values.", "These are the figures that aren't counted. Ru 279.11 eV.", "The spins were started in the crystal's ferromagnetic order. The calculated moment on Ru, if it is real, would split the line into a multiplet. The hole's spin is lined up with it in the cheaper way, and only that one energy is given.", "The remaining notes are on the crystal's structure and ground state.", "The magnetic order is undecided, since the lowest states are too close to rank with confidence.", "The Ru ions lie on a symmetry axis and, by a rough count from the net moment, may have their d level partly filled, and no run started from a Jahn–Teller distortion that alternates from ion to ion. So r²SCAN could have missed a gap that needs such a distortion, or an order of the orbitals or charges.", "The ground state leaves out spin–orbit coupling, which is strong on Ru, and can change or remove the moments, and with them the order and any gap."]}, "run_times": {"this_property": ["HSE06 single point (7 atoms, 256 k-points, spin-polarised): 1.9 min on 16 vCPUs (AMD EPYC).", "HSE06 ΔSCF core-level binding energy from a ground state and a core-hole run (56 atoms, 32 k-points, spin-polarised): 1.9 h on 32 vCPUs (AMD EPYC).", "r²SCAN single point (7 atoms, 256 k-points, spin-polarised): 5 s on 4 vCPUs (AMD EPYC).", "r²SCAN ΔSCF core-level binding energy from a ground state and a core-hole run (56 atoms, 32 k-points, spin-polarised): 97 s on 16 vCPUs (AMD EPYC).", "HSE06 ΔSCF core-level binding energy from a ground state and a core-hole run, with its final state rejected (28 atoms, 60 k-points, spin-polarised): 33 min on 32 vCPUs (AMD EPYC).", "Together these used 80 vCPU-hours."]}}